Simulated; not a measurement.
{"formula": "Co12Ge4C", "space_group": "P4/mmm", "property": "relaxed structure and formation energy", "method": {"name": "r²SCAN", "program": "dft", "known_error": "On magnetic metals in our tests, it missed measured formation enthalpies by 0.08 eV per atom and volumes by 2% on average. Its competing phases and elements may have used any of our builds. Put on one zero, their energies agreed within 0.13 meV per atom in nine of ten, but about one magnetic run in fifty ended in another state."}, "notes": ["A learned potential took the relaxation's first steps, and DFT finished it. No distortion of lower symmetry was looked for, except any that an order of spins or orbitals brings, so the crystal may be unstable against one.", "The hull is built from a list of measured and predicted phases of these elements, in the same method. Most of those were relaxed by a learned potential and then loosely by DFT, which in a few left the potential's cell as it was.", "In our tests the cohesive energies of 22 transition metals missed by 0.4 eV per atom on average, and a compound carries its elements' errors in proportion.", "The states at the Fermi level are averaged over about 0.1 eV.", "A label such as Co1 counts that element's sites, in the structure's order.", "Our list of phases has no other structure of this formula, so none was compared.", "r²SCAN puts the magnetic metals Cr, Fe and Co too low in energy beside many of their compounds, so one that has been made can seem unstable, most of all where that element is among its competing phases. In our tests, the formation energies of CoSb, Co₂P, Zr₂Co, HfCo₂, FeGe, FeSi and Cr₃Si lay about 0.1 to 0.2 eV per atom above measured ones, but those of Pt's alloys with Cr or Fe (CrPt₃, FePt, FePt₃ and Fe₃Pt) lay about as far below.", "r²SCAN can give a metal moments that are too large, or that the real one lacks, and can choose the wrong order."], "caution": "Some of these results are doubtful; see the notes after them.", "values": {"formation_energy_eV_per_atom": 0.083, "energy_above_hull_meV_per_atom": 132, "cohesive_energy_eV_per_atom": 4.61, "band_gap_eV": 0.0, "states_at_fermi_level_per_eV_per_atom": 0.6, "unenhanced_sommerfeld_coefficient_mJ_per_K2_per_mol_of_atoms": 1.41, "density_g_per_cm3": 8.84, "volume_Å3_per_atom": 11.15, "magnetic_order": "ferrimagnetic", "kind_of_order_is_decided_in_this_method": false, "net_moment_μB_per_formula_unit": 14.35, "dimensions_of_bonding": 3, "is_polar": false, "nearest_neighbours_Å": {"Co–C": 1.83, "Co–Co": 2.44, "Co–Ge": 2.44}, "neighbours": {"Co1 and Co5": "4 Ge at 2.44 to 2.51 Å and 8 Co at 2.44 to 2.73 Å", "Co2": "2 C at 1.93 Å (180° apart), 4 Ge at 2.60 Å and 8 Co (4 at 2.66 and 4 at 2.73 Å)", "Co3": "1 C at 1.83 Å, 8 Co (4 at 2.45 and 4 at 2.66 Å) and 4 Ge at 2.73 Å", "Co4": "8 Co (4 at 2.44 and 4 at 2.45 Å) and 4 Ge at 2.73 Å", "Ge1": "12 Co (4 at 2.51, 4 at 2.60 and 4 at 2.73 Å)", "Ge2": "12 Co (4 at 2.44, 4 at 2.45 and 4 at 2.73 Å)", "C": "6 Co (2 at 1.83 and 4 at 1.93 Å) [CCo₆ octahedron]"}, "shortest_distances_of_other_pairs_Å": {"Ge–Ge": 3.02}, "lowest_mixture_of_other_formulas": [{"formula": "CoGe", "space_group": "Pnma", "share_of_atoms": 0.471, "formation_energy_eV_per_atom": -0.104, "structure_is_by_analogy": true}, {"formula": "Co", "share_of_atoms": 0.471}, {"formula": "C", "share_of_atoms": 0.059}], "energy_above_that_mixture_meV_per_atom": 132}, "structure": {"cell": {"a": 3.865, "c": 12.693}, "sites": [["Co", "2e", 0, 0.5, 0.5], ["Co", "2f", 0, 0.5, 0], ["Co", "2g", 0, 0, 0.1444], ["Co", "2g", 0, 0, 0.3809], ["Co", "4i", 0, 0.5, 0.2634], ["Ge", "2h", 0.5, 0.5, 0.1369], ["Ge", "2h", 0.5, 0.5, 0.381], ["C", "1a", 0, 0, 0]], "relaxed_in": "r²SCAN", "before_relaxation": {"source": "a calculated one from the Alexandria database", "space_group": "P4/mmm", "cell": {"a": 3.656, "c": 14.165}, "sites": [["Co", "2e", 0, 0.5, 0.5], ["Co", "2f", 0, 0.5, 0], ["Co", "2g", 0, 0, 0.131], ["Co", "2g", 0, 0, 0.3779], ["Co", "4i", 0, 0.5, 0.256], ["Ge", "2h", 0.5, 0.5, 0.1382], ["Ge", "2h", 0.5, 0.5, 0.3772], ["C", "1a", 0, 0, 0]]}}, "notes_on_the_results": {"notes": ["The formation energy is relative to ferromagnetic fcc Co (lower in r²SCAN than its usual form), diamond Ge and graphite.", "The magnetic order is undecided, since the lowest states are too close to rank with confidence."]}, "run_times": {"relaxation_and_ground_state": ["The learned potential PET-OMat, first guess at the structure, which DFT may not use (17 atoms): 8 s on 4 vCPUs (AMD EPYC).", "r²SCAN single point, 3 runs: from 14 s (17 atoms, 256 k-points, light settings) to 48 s (34 atoms, 24 k-points, spin-polarised) on 4 vCPUs (Intel Xeon), summing to 85 s.", "r²SCAN single point, 41 runs (spin-polarised): from 10 s (17 atoms, 256 k-points, light settings) to 6.0 min (34 atoms, 432 k-points) on 16 vCPUs, summing to 47 min.", "r²SCAN relaxation, 12 runs (spin-polarised): from 17 s (17 atoms, 196 k-points, 2 steps) to 6.0 min (34 atoms, 120 k-points, 21 steps) on 16 vCPUs, summing to 24 min.", "r²SCAN single point, 4 runs (17 atoms, 256 k-points, spin-polarised, light settings): 3.1 to 5.5 min each on 16 vCPUs (Intel Xeon), summing to 18 min.", "r²SCAN single point with band energies (17 atoms, 1,152 k-points, bands at 126 k-points, spin-polarised): 52 s on 16 vCPUs (Intel Xeon).", "Together these used 24 vCPU-hours."]}}